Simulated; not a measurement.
{"formula": "RbTlSe5", "space_group": "Cm", "property": "relaxed structure and formation energy", "method": {"name": "r²SCAN+rVV10", "program": "our DFT code"}, "notes": ["A learned potential took the relaxation's first steps, and DFT finished it. No distortion of lower symmetry was looked for, except any that an order of spins or orbitals brings, so the crystal may be unstable against one.", "The values with spin–orbit coupling rest on a further run, with no atom moved. All the others leave it out. In our tests on six compounds, our DFT code and VASP differed by 0.01 eV per atom on average in the coupling's effect on the formation energy.", "The hull is built from a list of measured and predicted phases of these elements, in the same method. Most of those were relaxed by a learned potential and then loosely by DFT, which in a few left the potential's cell as it was.", "Without spin–orbit coupling, which lowers free atoms of Tl, Pb, Bi and Po, the cohesive energy is too high.", "A label such as Se1 counts that element's sites, in the structure's order.", "The formation energy is relative to bcc Rb, hcp Tl and trigonal Se.", "Our list of phases has no other structure of this formula, so none was compared.", "Without spin–orbit coupling, a narrow gap in r²SCAN+rVV10 of a compound of Sb, Te, Hg or Tl can be too wide as well as too narrow."], "structure": {"cell": {"a": 10.733, "b": 8.403, "c": 5.012, "beta": 116.44}, "sites": [["Rb", "2a", 0, 0, 0], ["Tl", "2a", 0.3706, 0, 0.7191], ["Se", "2a", 0.6782, 0, 0.3397], ["Se", "4b", 0.0863, 0.2748, 0.595], ["Se", "4b", 0.261, 0.2682, 0.0929]], "relaxed_in": "r²SCAN+rVV10", "before_relaxation": {"source": "a calculated one from the Open Quantum Materials Database", "space_group": "Cm", "cell": {"a": 10.788, "b": 8.594, "c": 5.148, "beta": 116.49}, "sites": [["Rb", "2a", 0, 0, 0], ["Tl", "2a", 0.3729, 0, 0.7269], ["Se", "2a", 0.682, 0, 0.3545], ["Se", "4b", 0.0942, 0.2786, 0.6085], ["Se", "4b", 0.264, 0.2694, 0.1061]]}}, "values": {"formation_energy_eV_per_atom": -0.449, "energy_above_hull_meV_per_atom": 17, "cohesive_energy_eV_per_atom": 2.83, "band_gap_eV": 0.78, "gap_is_direct": false, "least_direct_gap_eV": 1.02, "density_g_per_cm3": 5.62, "volume_Å3_per_atom": 28.91, "magnetic_order": "none", "formation_energy_with_spin_orbit_eV_per_atom": -0.428, "band_gap_with_spin_orbit_eV": 0.72, "least_direct_gap_with_spin_orbit_eV": 0.95, "dimensions_of_bonding": 3, "is_polar": true, "nearest_neighbours_Å": {"Se–Se": 2.36, "Tl–Se": 3.26, "Rb–Se": 3.41}, "neighbours": {"Rb": "9 Se at 3.41 to 3.56 Å and 1 Tl at 4.01 Å", "Tl": "9 Se at 3.26 to 3.65 Å and 1 Rb at 4.01 Å [2 more Se at 4.23 Å]", "Se1": "4 Se (2 at 2.66 and 2 at 2.71 Å), 1 Tl at 3.38 Å and 1 Rb at 3.56 Å", "Se2": "2 Se at 2.36 and 2.71 Å (103° apart), 2 Tl at 3.26 and 3.65 Å and 2 Rb at 3.46 and 3.55 Å", "Se3": "2 Se at 2.36 and 2.66 Å (102° apart), 2 Rb at 3.41 and 3.46 Å and 2 Tl at 3.45 and 3.61 Å"}, "lowest_mixture_of_other_formulas": [{"formula": "RbTlSe2", "space_group": "I4/mcm", "share_of_atoms": 0.571, "formation_energy_eV_per_atom": -0.816, "structure_is_by_analogy": true}, {"formula": "Se", "share_of_atoms": 0.429}], "energy_above_that_mixture_meV_per_atom": 17}, "notes_on_the_results": {"notes": ["Through its 9 Se, Tl shares edges with 2 Tl, and corners with 4 Tl. That count leaves out Rb.", "No moments survive from a start with parallel spins.", "The band gap is indirect, from Γ to a point near k = (0, 0.49, 0.5). The least direct gap lies at a point near k = (0.47, 0, 0.29). Here k is in the reciprocal axes of the conventional cell."], "on_the_method": {"known_error": "On compounds with a large volume per atom in our tests, it missed measured formation enthalpies by 0.06 eV per atom and volumes by 1.7% on average. Its competing phases and elements may have used any of our builds. Put on one zero, their energies agreed within 0.13 meV per atom in nine of ten, but about one magnetic run in fifty ended in another state."}}, "run_times": {"relaxation_and_ground_state": ["The learned potential PET-MAD, first guess at the structure, which DFT may not use (7 atoms): 11 s on 4 vCPUs (AMD EPYC).", "Our DFT code, r²SCAN+rVV10 single point, 3 runs (7 atoms): from 12 s (72 k-points) to 31 s (196 k-points) on 4 vCPUs (Intel Xeon), summing to 63 s.", "Our DFT code, r²SCAN+rVV10 relaxation (7 atoms, 96 k-points, 8 steps): 16 s on 16 vCPUs (Intel Xeon).", "Our DFT code, r²SCAN+rVV10 single point with band energies (7 atoms, 120 k-points, bands at 199 k-points): 14 s on 16 vCPUs (Intel Xeon).", "Our DFT code, r²SCAN+rVV10 single point with band energies (7 atoms, 120 k-points, bands at 43 k-points): 31 s on 4 vCPUs (Intel Xeon).", "Our DFT code, r²SCAN+rVV10+SOC single point with band energies (7 atoms, 72 k-points, bands at 12 k-points): 24 s on 16 vCPUs (Intel Xeon).", "Together these used 21 vCPU-minutes."]}}